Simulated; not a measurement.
{"step": "Si2H6* → 2 SiH3*", "covered_by": "O*, 15 in the cell, or 12.1 a nm²", "face": "tetragonal MoSi₂(112)", "about": "Part of a network of reactions for the thermal atomic layer deposition of MoSi2 on itself. The slab was cut from the crystal at rev-vdW-DF2's lattice (a = 3.215, c = 7.867 Å), and is 8.3 Å thick, with its lowest 57% of atoms held and Si outermost. In rev-vdW-DF2 it had the lowest surface energy of 19 endings of 9 low-index faces that aren't polar, each in its smallest cell, at chemical potentials midway between those of the film's equilibria with its two neighbouring solids. In rev-vdW-DF2's tests of this slab with Cl, CO and an adatom, a finer k-mesh than the energies' moved an energy of adsorption by up to 0.02 eV (1.8%), a wider cell (where the site was the same) by 0.03 eV (2.3%), and more held layers by 0.09 eV (7.4%), where the percentages are of those energies' mean size. Its outer atoms shift off their symmetric places, in patterns that lie within 0.02 eV a cell of one another. The film is taken to be this form of the crystal, though it may grow in another, or be amorphous.", "method": "Plane-wave PAW DFT in our DFT code. rev-vdW-DF2 made the structures and vibrations, from starts that learned potentials proposed, and r²SCAN+rVV10, optB88-vdW and RPBE are single points on those structures. optB88-vdW is close kin to rev-vdW-DF2, so their agreement shows little. RPBE has no dispersion, so it binds large fragments too weakly, to the slab and to each other. A star marks what is adsorbed. Energies are electronic, with no zero-point energy unless they say so. PET-MAD ran with D3 dispersion. The slab is Mo24Si60, with its lowest 48 atoms held, in a cell of 1.24 nm² by 27.5 Å, with a dipole correction. Its k-mesh is 2×2 shifted for structures and 3×3 for energies, which are extrapolated from a Gaussian smearing of 0.2 eV. Each energy had a search for lower electronic states. rev-vdW-DF2's also tested for a magnet, and the other methods have spin only where it found one. In a bond or a structure the slab's atoms are marked (s) and the layer's (l), and z is from the slab's highest atom under the layer alone. Atoms count as bonded within 1.22 times the sum of their covalent radii plus 0.1 Å, and hollows of different stacking aren't told apart. Wavenumbers are with the slab held still, so by the reduced mass the stretch of a bond to one of its atoms is too low, by up to about half where that atom is much the lighter. The layer is held still too, so the stretch of a heavy atom's bond to one of its light atoms can be several times too low. The layer's copies are spectators, and whatever the equation names is added to them. Every structure has that same count, which stay whole on the slab but are arranged anew, and its energy is taken against the layer alone, as its own search arranged it, which needn't be the lowest way. What is added can squeeze the spectators into the rest of a small cell, which can cost more than on a wide face at this coverage. Only a metal atom that is added, bare or in a complex, may bond to spectators, and not if one of its ligands is their like. Any other bond to one counts as another species, and so as another step. Whether such a layer would form, or last at a process's temperature, isn't tested here. Each reactant and product is at its lowest found, in a cell of its own with the whole layer. But Si2H6* was sought by landing the free molecule, so a lower form may lie behind a barrier. A path may pass through such a form, and the values still count from the given one.", "the_layer_alone_in_rev-vdW-DF2": {"copies_by_their_bonds": {"O to 2 Si": 9, "O to 1 Mo and 2 Si": 6}, "it_rebuilds_the_face": "It moves atoms of the slab by up to about 1.5 Å."}, "search": "The learned potential PET-MAD began 36 scans and 80 guesses with the bonds half made, tried tops in 144 further arrangements of the spectators, and refined the lowest. DFT tried 1 of its lowest paths, and a lower one may exist. Moves between sites, of the spectators too, are taken to be faster than the step.", "known_errors": ["Against 15 barriers of small molecules on Ru, Rh, Ir and NiAl, derived from measurements (three are those of functionals that match molecular beams, one of them RPBE), the mean absolute error was 0.41 eV (46% of the mean size) in rev-vdW-DF2, 0.50 (55%) in r²SCAN+rVV10, 0.35 (39%) in optB88-vdW and 0.16 (18%) in RPBE. On average rev-vdW-DF2 put the 7 from the gas 0.56 eV (77%) too low, the 5 splittings on the surface 0.29 eV (31%) too low and the 3 recombinations 0.28 eV (22%) too high. In rev-vdW-DF2, 29 differences between them of over 0.2 eV (0.87 on average) were 58% off, and 86% had the right sign. So rev-vdW-DF2 missed our pass mark (0.2 eV and 25%, with differences under 50% off and 85% right in sign). RPBE met it. Trends between faces are barely tested. No measured case had a halogen, a precursor or a large ligand, or was on Mo or a silicide.", "That check is of clean faces. Among spectators only two values were checked, water's binding among O on Ru and CO's barrier to burning among O on Rh (with 0.44 of a layer, against the measured 0.5), and the mean absolute error was 0.18 eV (20% of the mean size) in rev-vdW-DF2, 0.33 (37%) in r²SCAN+rVV10, 0.18 (21%) in optB88-vdW and 0.27 (30%) in RPBE. These are too few for a pass.", "A lower arrangement may exist. A fragment that is no step's reactant has seldom had such a start.", "Of 161 random states and tops on covered faces, a search twice as long from another seed found one lower by over 0.1 eV for 29 (18%), by 1.12 eV at most, and only a higher one for 25. It found one for 1 of the 2 that had none.", "In 14 random cases with no spin in the narrower cells, VASP's r²SCAN+rVV10 gave the saddles' heights over their two ends within 0.008 eV of this program's on average (1.0% of their mean size), and 0.04 eV at worst."], "outcome": "On the lowest proposed path DFT couldn't converge this step's saddle, so the barrier is only an estimate, which may be too high or too low. The top is no stationary point: DFT relaxed it with its reacting coordinates held where PET-MAD's path was highest, and with springs on any other bond within the adsorbate that was about to part. Its distances from the slab were held too, as a first relaxation slid away from that point or was otherwise unsound. ", "top_above_the_reactants_eV": {"clean": {"rev-vdW-DF2": 0.57, "r²SCAN+rVV10": 0.52, "optB88-vdW": 0.67, "RPBE": 0.73}}, "top_above_the_free_molecule_eV": {"clean": {"rev-vdW-DF2": 0.18, "r²SCAN+rVV10": 0.14, "optB88-vdW": 0.2, "RPBE": 0.94}}, "top_above_the_products_eV": {"clean": {"rev-vdW-DF2": 1.86, "r²SCAN+rVV10": 1.97, "optB88-vdW": 1.94, "RPBE": 2.08}}, "reaction_energy_eV": {"covered": {"rev-vdW-DF2": 0.11, "r²SCAN+rVV10": -0.25, "optB88-vdW": 0.55, "RPBE": 0.62, "range": "0.87 eV, 227% of their mean size (0.80 eV without RPBE)", "signs": "differ"}, "clean": {"rev-vdW-DF2": -1.29, "r²SCAN+rVV10": -1.45, "optB88-vdW": -1.28, "RPBE": -1.35}}, "in_rev-vdW-DF2": {"apart": {"Si2H6*": "H to 1 Si", "SiH3*": "Si to 1 Mo and 2 Si; H to 1 Si"}, "at_the_top": {"bonds_to_the_slab_Å": {"Si1–Si(s)": [2.6], "H7–Si(s)": [1.75]}, "own_bonds_Å": {"Si1–H2": 1.49, "Si1–H3": 1.48, "Si1–H4": 1.48, "Si5–H6": 1.5, "Si5–H7": 1.65, "Si5–H8": 1.5}, "bader_charge_e": 0.04, "bader_charges_e": {"Si1": 2.08, "H2": -0.62, "H3": -0.6, "H4": -0.62, "Si5": 1.67, "H6": -0.62, "H7": -0.63, "H8": -0.62}, "work_function_eV": {"the_layer_alone": 5.72, "with_it": 5.33}, "wavenumbers_cm-1": "281i 87 108 133 138 183 274 385 445 505 533 562 657 744 849 872 917 1073 1417 2081 2116 2141 2195 2221", "to_the_nearest_spectators_Å": ["H4–O(l) 2.72", "Si1–O(l) 2.87", "Si5–O(l) 3.02"]}}, "notes": ["Si2H6* is bound differently on the clean face (no bond to the slab), so the two faces' values are of unlike states."], "notes_on_the_results": {"doubts": ["Si2H6*, with the layer, moves an atom of the slab by about 1.45 Å, so it doesn't simply lie on the face as that was cut.", "SiH3*, with the layer, moves an atom of the slab by about 1.46 Å, so it doesn't simply lie on the face as that was cut.", "The top, with the layer, moves an atom of the slab by about 1.46 Å, so it doesn't simply lie on the face as that was cut."]}, "run_times": ["a search for a fragment's layers with the learned potential PET-MAD (105 atoms): 2,355 s on 16 vCPUs (AMD EPYC).", "anneals by molecular dynamics, and relaxations with a learned potential, and not DFT (99 atoms): 109 s on one shared H100.", "relaxations with a learned potential, and not DFT (99 atoms): 1 s on one shared H100.", "rev-vdW-DF2 relaxation of a slab in our DFT code, 5 runs (99 atoms): 56 to 125 s each on 16 vCPUs (AMD EPYC).", "rev-vdW-DF2 single point on a slab in our DFT code, with a search for lower electronic states, 6 runs (99 to 107 atoms): 34 to 932 s each on 16 vCPUs (AMD EPYC, Intel Xeon).", "a search for a fragment's poses with the learned potential PET-MAD (92 atoms): 175 s on 16 vCPUs (AMD EPYC).", "a search for a step's saddles with the learned potential PET-MAD, 2 runs (92 to 107 atoms): 747 to 4,984 s each on 16 vCPUs (AMD EPYC).", "a search for a fragment's poses among spectators with the learned potential PET-MAD (107 atoms): 508 s on 16 vCPUs (AMD EPYC).", "rev-vdW-DF2 search for a saddle and its ends in our DFT code, with the learned potential PET-MAD choosing the steps (107 atoms): 11,574 s on 16 vCPUs (Intel Xeon).", "r²SCAN+rVV10 single point on a slab in our DFT code, with a search for lower electronic states, 3 runs (99 to 107 atoms): 128 to 325 s each on 16 vCPUs (AMD EPYC, Intel Xeon).", "optB88-vdW single point on a slab in our DFT code, with a search for lower electronic states, 3 runs (99 to 107 atoms): 73 to 94 s each on 16 vCPUs (AMD EPYC, Intel Xeon).", "RPBE single point on a slab in our DFT code, with a search for lower electronic states, 3 runs (99 to 107 atoms): 50 to 151 s each on 16 vCPUs (AMD EPYC, Intel Xeon).", "rev-vdW-DF2 relaxation of a held top in our DFT code, with the learned potential PET-MAD choosing the steps (107 atoms): 122 s on 16 vCPUs (Intel Xeon).", "rev-vdW-DF2 force constants of an adsorbate by finite differences in our DFT code, 2 runs (107 atoms): 283 to 710 s each on 16 vCPUs (AMD EPYC, Intel Xeon)."]}